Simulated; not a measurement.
{"formula": "BaCo2Sn8", "space_group": "Cccm", "property": "Bader charges", "method": {"name": "r²SCAN, with Bader's analysis of the density", "program": "our DFT code", "known_error": "In our tests on over 100 crystals, our DFT code's and VASP's mean charges of an element differed by 0.01 e in the median, and by about 0.3 e at most, in perchlorates, where our DFT code's match a calculation with all the electrons."}, "notes": ["Sites are numbered by element in the order of the structure's list, and are given only where an element's atoms differ by 0.05 e or more.", "A Bader charge is not an oxidation state: in a salt it's usually smaller, and in an alloy it also counts how the atoms share the space.", "Our own script averages the atoms' charges, and gives any maximum of the density on a bond between two like atoms of a non-metal or metalloid to those atoms.", "Electrons between the atoms, as in an electride, count as an atom's unless the density has a maximum there.", "The values leave out spin–orbit coupling.", "The remaining notes are on the crystal's structure and ground state.", "r²SCAN puts the magnetic metals Cr, Fe and Co too low in energy beside many of their compounds, so one that has been made can seem unstable, most of all where that element is among its competing phases. r²SCAN puts grey tin, the reference for Sn, about 0.1 eV per atom too far below white tin, the metal (against the real difference in Mehl et al., arXiv:2010.07168). So a metal's formation energy can be about 0.1 eV too high for each Sn atom, as our fit to measured intermetallics also finds, with a wide scatter. That changes its energy above the hull only where elemental Sn is a competing phase."], "values": {"mean_charges_e": {"Ba": 1.26, "Co": -0.51, "Sn": -0.03}, "charges_of_unlike_sites_e": {"Sn1": 0.04, "Sn2": 0.31, "Sn3": -0.11, "Sn4": 0.0, "Sn5": 0.07, "Sn6": -0.07, "Sn7": -0.12}, "mean_basin_volumes_Å3": {"Ba": 28.8, "Co": 14.4, "Sn": 26.8}}, "structure": {"cell": {"a": 10.371, "b": 15.044, "c": 13.965}, "sites": [["Ba", "8l", 0.0535, 0.1539, 0], ["Co", "16m", 0.0761, 0.3543, 0.3299], ["Sn", "4a", 0, 0, 0.25], ["Sn", "4b", 0, 0.5, 0.25], ["Sn", "8h", 0, 0.208, 0.25], ["Sn", "8k", 0.25, 0.25, 0.3937], ["Sn", "8l", 0.0139, 0.5963, 0], ["Sn", "16m", 0.1834, 0.3479, 0.1631], ["Sn", "16m", 0.2361, 0.0419, 0.3856]], "relaxed_in": "r²SCAN", "starting_structure": "a calculated one from the Materials Project"}, "ground_state": {"method": "r²SCAN", "program": "our DFT code", "energy_above_hull_meV_per_atom": 37, "magnetic_order": "none"}, "run_times": {"this_property": ["Our DFT code, r²SCAN single point with Bader charges (44 atoms, 96 k-points): 2.9 min on 16 vCPUs (AMD EPYC)."]}}